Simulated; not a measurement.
{"material": "amorphous Mg₀.₇Ti₀.₃O₁.₃ on GaN", "family": "amorphous insulators on GaN and silicon carbide", "design": {"channel": "GaN", "host": "Mg", "guest": "Ti", "share": 0.3, "nitrogen": 0}, "what": "one cell of amorphous Mg₀.₇Ti₀.₃O₁.₃", "formula": "Mg37Ti16O69", "method": "Quenched from the melt with the learned potential PET-MAD, which also gave the vibrations, and relaxed with its cell in r²SCAN (our DFT code). The gap with vibrations is from one snapshot, so its difference from the gap at rest is noisy. A gap is at Γ. It passes over one filled level for every 20 anions, and up to as many empty ones that are spread over fewer than ten atoms. The optical permittivity is from r²SCAN in VASP.", "check_against_measurements": {"summary": "Barriers for holes were compared with 18 photoemission values from three groups, mostly of simple oxides on GaN. A change of insulator within one group's values was 0.63 eV off, against 1.03 eV for predicting no change, but among the metal oxides alone it was hardly better than predicting no change. Barriers for electrons failed the same check (1.6 eV off, no better than no change), and oxynitrides, the interface's own dipole and the other properties are unchecked.", "properties": {"barrier for holes": {"bar": "missed, with an error in a change of 0.63 eV, where 0.5 was allowed and predicting no change gives 1.03", "least_change_taken_as_resolved": "0.65 eV"}}, "failed": {"barrier for electrons": "an error in a change of 1.63 eV, against a bar of 0.50 and 1.60 for predicting no change"}}, "known_limit": "Against 12 measured cases on GaN and SiC, ten of this method's conduction edges were within about 0.8 eV, as often high as low. MgO's was about 3 eV too low, and that of an oxide of Al and Ti 1.5 eV too high. So a change in the barrier for electrons between insulators was no better than predicting none.", "caveats": ["By our own rule, a cell is partly crystallised if its cations' strongest Bragg peak is over half a perfect crystal's. Glassy ones have 0.15 to 0.4 of it, and some lie between.", "The hybrid's gaps of these glasses can miss those of real films by about 2 eV either way. Silica's is 9.9 eV against a measured 8.9 (Afanas'ev and Stesmans, 2000), and MgO's barriers on GaN are 2.3 eV for holes and 0.1 for electrons, against a measured 1.2 and 2.8 (Supardan and colleagues, 2019)."], "quench_ps": 14.7, "partly_crystallised": false, "density_g_cm3": 3.217, "optical_permittivity_zz": 3.393, "gap_ev": {"r2scan": 3.905, "hse06": 5.14, "dielectric_dependent_pbe0": 6.352, "dielectric_dependent_pbe0_with_vibrations": 5.962}, "cations": {"Mg": {"anions_around": 4.892, "median_bond_angstrom": 2.047}, "Ti": {"anions_around": 5.062, "median_bond_angstrom": 1.88}}, "largest_force_left_ev_angstrom": 0.039, "structure_from_learned_potential": {"lattice_angstrom": [[11.276, 0.0, 0.0], [0.0, 11.276, 0.0], [0.0, 0.0, 11.276]], "sites_fractional": [["Ti", 0.4528, 0.2468, 0.7995], ["O", 0.947, 0.5797, 0.4576], ["O", 0.8459, 0.5162, 0.7417], ["O", 0.2548, 0.8872, 0.7095], ["O", 0.725, 0.8669, 0.123], ["O", 0.8938, 0.0965, 0.5197], ["O", 0.6823, 0.3238, 0.3318], ["Mg", 0.3236, 0.8362, 0.1567], ["O", 0.6077, 0.5825, 0.7747], ["Ti", 0.1205, 0.4357, 0.9016], ["O", 0.6556, 0.9267, 0.3999], ["O", 0.5204, 0.9345, 0.6799], ["O", 0.346, 0.1414, 0.727], ["O", 0.6724, 0.6677, 0.998], ["Mg", 0.0734, 0.7087, 0.5113], ["O", 0.9961, 0.2844, 0.3329], ["Mg", 0.9246, 0.4998, 0.1026], ["Mg", 0.4668, 0.1243, 0.0418], ["Ti", 0.0045, 0.4476, 0.3714], ["Ti", 0.1549, 0.4553, 0.5947], ["O", 0.1125, 0.0787, 0.9079], ["Mg", 0.434, 0.6009, 0.1765], ["Ti", 0.1781, 0.0354, 0.0665], ["Mg", 0.0308, 0.2063, 0.486], ["Mg", 0.2529, 0.9404, 0.5422], ["Ti", 0.6643, 0.7699, 0.4482], ["Mg", 0.3231, 0.3819, 0.0419], ["O", 0.2633, 0.5059, 0.907], ["O", 0.8432, 0.4708, 0.2782], ["Mg", 0.8193, 0.5976, 0.5829], ["Mg", 0.6685, 0.6891, 0.1733], ["Mg", 0.1311, 0.8959, 0.8394], ["Ti", 0.3413, 0.368, 0.3558], ["O", 0.4317, 0.3855, 0.5008], ["Ti", 0.9932, 0.2243, 0.003], ["Ti", 0.9981, 0.6432, 0.7935], ["Mg", 0.2935, 0.1908, 0.5528], ["O", 0.8565, 0.7064, 0.8646], ["O", 0.2127, 0.6169, 0.5831], ["O", 0.2719, 0.4028, 0.2081], ["Mg", 0.3746, 0.9751, 0.789], ["O", 0.0797, 0.7246, 0.322], ["Mg", 0.9178, 0.66, 0.2924], ["O", 0.1364, 0.7164, 0.8376], ["Ti", 0.73, 0.5716, 0.8734], ["O", 0.0735, 0.4977, 0.7397], ["Mg", 0.1465, 0.2682, 0.2139], ["O", 0.0306, 0.2942, 0.8322], ["O", 0.1355, 0.1156, 0.5982], ["O", 0.6071, 0.2448, 0.0662], ["Mg", 0.1678, 0.1803, 0.7623], ["Mg", 0.5261, 0.4929, 0.6183], ["O", 0.4579, 0.2653, 0.3043], ["Mg", 0.8689, 0.0127, 0.1376], ["Mg", 0.0093, 0.996, 0.6023], ["O", 0.499, 0.7781, 0.1516], ["O", 0.239, 0.2346, 0.3781], ["O", 0.9328, 0.9326, 0.2902], ["O", 0.8561, 0.1452, 0.9609], ["Mg", 0.8053, 0.0304, 0.3857], ["O", 0.2306, 0.3354, 0.6543], ["O", 0.9832, 0.9196, 0.7498], ["Mg", 0.5612, 0.2811, 0.4519], ["Mg", 0.6005, 0.4176, 0.0797], ["O", 0.7724, 0.1169, 0.2403], ["O", 0.4366, 0.6518, 0.6253], ["O", 0.8073, 0.2744, 0.7354], ["O", 0.2939, 0.7993, 0.442], ["Mg", 0.2898, 0.7136, 0.7204], ["Mg", 0.5338, 0.7985, 0.9717], ["Ti", 0.8224, 0.7832, 0.0196], ["O", 0.408, 0.7151, 0.8649], ["O", 0.9584, 0.7056, 0.6517], ["O", 0.3562, 0.5622, 0.3452], ["O", 0.4921, 0.9818, 0.9253], ["Mg", 0.5312, 0.0114, 0.5159], ["O", 0.0855, 0.8923, 0.4889], ["O", 0.9245, 0.9065, 0.0016], ["Mg", 0.5909, 0.9163, 0.2242], ["O", 0.1987, 0.9461, 0.2271], ["Mg", 0.3567, 0.109, 0.2995], ["O", 0.1409, 0.3277, 0.0254], ["O", 0.2426, 0.8977, 0.997], ["Ti", 0.6969, 0.4847, 0.3461], ["O", 0.3886, 0.2519, 0.9419], ["O", 0.4709, 0.3976, 0.7552], ["O", 0.2764, 0.673, 0.1326], ["Ti", 0.9252, 0.3721, 0.7199], ["O", 0.601, 0.5328, 0.2222], ["Mg", 0.8412, 0.2777, 0.2478], ["O", 0.7168, 0.7521, 0.6036], ["O", 0.4573, 0.4944, 0.0365], ["Mg", 0.8263, 0.8316, 0.7267], ["O", 0.6751, 0.5078, 0.5079], ["Mg", 0.6093, 0.1867, 0.2273], ["O", 0.628, 0.1492, 0.5288], ["O", 0.7484, 0.688, 0.3376], ["O", 0.2849, 0.1364, 0.1213], ["O", 0.4951, 0.0503, 0.2035], ["O", 0.995, 0.3632, 0.5691], ["O", 0.1619, 0.4496, 0.4271], ["O", 0.7697, 0.0105, 0.7452], ["O", 0.9109, 0.3266, 0.091], ["Mg", 0.7182, 0.2517, 0.9235], ["Mg", 0.5587, 0.7458, 0.7169], ["Mg", 0.2576, 0.684, 0.9642], ["Mg", 0.2016, 0.5779, 0.2532], ["O", 0.8725, 0.6713, 0.1233], ["Mg", 0.9107, 0.0186, 0.864], ["O", 0.5976, 0.1663, 0.8167], ["O", 0.0461, 0.512, 0.2308], ["Ti", 0.0798, 0.8839, 0.3249], ["O", 0.009, 0.5359, 0.9519], ["O", 0.7276, 0.4334, 0.9532], ["Ti", 0.3675, 0.6683, 0.4717], ["Ti", 0.6148, 0.9894, 0.8016], ["Mg", 0.4472, 0.536, 0.8684], ["O", 0.5198, 0.7252, 0.4204], ["O", 0.3702, 0.0513, 0.4707], ["Mg", 0.7633, 0.1451, 0.63], ["O", 0.6608, 0.8375, 0.8448], ["O", 0.0398, 0.1224, 0.1285]]}, "structure_after_r2scan": {"lattice_angstrom": [[11.291, 0.068, 0.163], [0.068, 11.374, -0.026], [0.163, -0.026, 11.133]], "sites_fractional": [["Ti", 0.4525, 0.2464, 0.7958], ["O", 0.9503, 0.5779, 0.4586], ["O", 0.8478, 0.5173, 0.7426], ["O", 0.2565, 0.8857, 0.7076], ["O", 0.7219, 0.8633, 0.1312], ["O", 0.8916, 0.0985, 0.5202], ["O", 0.6817, 0.3266, 0.3285], ["Mg", 0.317, 0.8313, 0.1629], ["O", 0.6083, 0.5824, 0.7772], ["Ti", 0.1217, 0.4359, 0.9011], ["O", 0.6519, 0.9264, 0.4026], ["O", 0.5192, 0.9335, 0.6788], ["O", 0.3463, 0.1415, 0.7247], ["O", 0.6714, 0.6717, 0.0018], ["Mg", 0.0757, 0.707, 0.511], ["O", 0.9996, 0.2846, 0.3312], ["Mg", 0.9233, 0.4981, 0.1033], ["Mg", 0.4679, 0.1271, 0.0411], ["Ti", 0.006, 0.4468, 0.3695], ["Ti", 0.1585, 0.4549, 0.5918], ["O", 0.1226, 0.0782, 0.9066], ["Mg", 0.4355, 0.6026, 0.174], ["Ti", 0.1789, 0.0339, 0.0657], ["Mg", 0.0284, 0.2066, 0.4864], ["Mg", 0.2556, 0.9339, 0.5371], ["Ti", 0.664, 0.7708, 0.4504], ["Mg", 0.3241, 0.3861, 0.0381], ["O", 0.263, 0.5073, 0.9062], ["O", 0.8453, 0.4696, 0.2811], ["Mg", 0.8196, 0.5968, 0.5835], ["Mg", 0.6674, 0.691, 0.1795], ["Mg", 0.128, 0.896, 0.8376], ["Ti", 0.3424, 0.3698, 0.3555], ["O", 0.4349, 0.3977, 0.4967], ["Ti", 0.9938, 0.2237, 0.0019], ["Ti", 0.9987, 0.643, 0.7935], ["Mg", 0.2882, 0.1847, 0.5504], ["O", 0.8554, 0.7069, 0.866], ["O", 0.2154, 0.6162, 0.5802], ["O", 0.2739, 0.3999, 0.207], ["Mg", 0.37, 0.9763, 0.79], ["O", 0.0793, 0.7246, 0.3228], ["Mg", 0.9209, 0.6582, 0.2928], ["O", 0.1351, 0.7167, 0.8362], ["Ti", 0.7296, 0.5736, 0.8757], ["O", 0.0751, 0.4976, 0.7381], ["Mg", 0.1538, 0.2643, 0.2121], ["O", 0.0323, 0.2951, 0.8319], ["O", 0.1309, 0.1171, 0.5996], ["O", 0.6077, 0.2457, 0.0618], ["Mg", 0.1676, 0.1809, 0.7624], ["Mg", 0.5282, 0.4954, 0.6184], ["O", 0.4603, 0.2656, 0.3052], ["Mg", 0.8745, 0.0133, 0.1422], ["Mg", 0.0071, 0.9985, 0.6024], ["O", 0.4937, 0.7802, 0.155], ["O", 0.2418, 0.2348, 0.3801], ["O", 0.9273, 0.9309, 0.2953], ["O", 0.8582, 0.1489, 0.958], ["Mg", 0.7995, 0.0332, 0.3894], ["O", 0.2318, 0.3341, 0.6503], ["O", 0.9813, 0.9195, 0.7502], ["Mg", 0.5612, 0.2848, 0.4519], ["Mg", 0.6012, 0.4165, 0.0819], ["O", 0.7753, 0.1195, 0.2424], ["O", 0.4377, 0.6521, 0.6253], ["O", 0.8087, 0.2758, 0.7382], ["O", 0.2993, 0.7949, 0.4347], ["Mg", 0.2898, 0.7135, 0.7188], ["Mg", 0.5318, 0.7989, 0.9742], ["Ti", 0.8211, 0.7825, 0.024], ["O", 0.4088, 0.7164, 0.8651], ["O", 0.9583, 0.7058, 0.6514], ["O", 0.3575, 0.5612, 0.3403], ["O", 0.4875, 0.9836, 0.9258], ["Mg", 0.5301, 0.0151, 0.5178], ["O", 0.0876, 0.8914, 0.4907], ["O", 0.9198, 0.9075, 0.0018], ["Mg", 0.5836, 0.9157, 0.2282], ["O", 0.1924, 0.9444, 0.2282], ["Mg", 0.3609, 0.1132, 0.2996], ["O", 0.142, 0.3272, 0.0241], ["O", 0.2389, 0.8923, 0.9982], ["Ti", 0.6966, 0.4855, 0.3471], ["O", 0.3886, 0.2521, 0.9417], ["O", 0.4731, 0.3966, 0.7542], ["O", 0.2761, 0.6706, 0.1322], ["Ti", 0.9266, 0.3732, 0.7217], ["O", 0.603, 0.5354, 0.2227], ["Mg", 0.8438, 0.2777, 0.2505], ["O", 0.7165, 0.75, 0.605], ["O", 0.4595, 0.4935, 0.0354], ["Mg", 0.825, 0.8295, 0.7276], ["O", 0.6794, 0.5059, 0.5115], ["Mg", 0.6133, 0.1867, 0.2237], ["O", 0.6265, 0.1514, 0.5276], ["O", 0.7522, 0.6874, 0.3415], ["O", 0.2826, 0.1342, 0.1256], ["O", 0.4995, 0.0546, 0.2019], ["O", 0.9969, 0.3635, 0.5693], ["O", 0.1638, 0.4509, 0.4221], ["O", 0.7667, 0.0095, 0.7442], ["O", 0.9109, 0.3266, 0.0913], ["Mg", 0.719, 0.2538, 0.9167], ["Mg", 0.5554, 0.7444, 0.721], ["Mg", 0.2545, 0.6892, 0.9644], ["Mg", 0.202, 0.5751, 0.2537], ["O", 0.8726, 0.6703, 0.1246], ["Mg", 0.8999, 0.0161, 0.8637], ["O", 0.5967, 0.1656, 0.8112], ["O", 0.047, 0.5135, 0.2277], ["Ti", 0.0744, 0.8825, 0.3264], ["O", 0.0075, 0.5355, 0.951], ["O", 0.7304, 0.4364, 0.9551], ["Ti", 0.3709, 0.6643, 0.4688], ["Ti", 0.6105, 0.9878, 0.8009], ["Mg", 0.4479, 0.5371, 0.8677], ["O", 0.5248, 0.718, 0.4163], ["O", 0.3703, 0.0478, 0.4684], ["Mg", 0.7581, 0.1482, 0.6338], ["O", 0.6575, 0.8375, 0.844], ["O", 0.0378, 0.1184, 0.1269]]}, "run_times": ["r²SCAN and HSE06 on the channel's crystal in our DFT code (4 atoms): 11 s on 16 vCPUs (Intel Xeon).", "melt, quench and vibrations of the glass with PET-MAD, 6 runs (122 atoms): 1,985 to 2,418 s each on 4 vCPUs (AMD EPYC).", "r²SCAN relaxation of the glass in our DFT code, 6 runs (122 atoms): 182 to 402 s each on 16 vCPUs (Intel Xeon).", "levels of the glass in our DFT code, once with HSE06 and twice with dielectric-dependent PBE0, 6 runs (122 atoms): 478 to 880 s each on 16 vCPUs (Intel Xeon).", "melt and quench of the insulator on the channel with PET-MAD, 10 runs (301 atoms): 1,250 to 1,647 s each on 16 vCPUs (AMD EPYC).", "r²SCAN relaxation of the stack in our DFT code, 10 runs (391 atoms): 407 to 955 s each on 16 vCPUs (Intel Xeon)."]}